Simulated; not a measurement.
{"material": "amorphous SiO₂/largely crystalline HfO₂ with an oxide layer of 75% Sr and 25% Li", "family": "dipole layers between amorphous silica and largely crystalline hafnia", "design": {"dopant": "Sr", "codopant": "Li", "share": 25}, "added_cations_1e14_per_cm2": {"Li": 1.81, "Sr": 5.44}, "method": "Learned potentials made this structure. NEP89 quenched the two films, and PET-MAD relaxed them, and then, with every mass set to 25 u, melted the middle of the stack at 5000 K, held it at 3200 K for 4.5 ps, cooled it to 1400 K in 9 ps and then to 100 K, and relaxed it. r²SCAN at 500 eV (PAW, Γ point, dipole correction) then relaxed it for up to 12 steps, towards 0.12 eV/Å. Atoms tagged 0 stayed where the potentials put them, and those tagged 2 moved as one body. The undoped stacks' and crystalline oxides' values were calculated beforehand in the DFT code, with the same PAW files. A threshold shift is the vacuum step of a blank, which is the same stack with a layer of HfO₂, less this stack's.", "check_against_measurements": "This method missed its check: for six elements, differences between mean shifts were 0.32 V off, where 0.25 was allowed and predicting no change gives 0.44. That supports a large change's direction, and not its size. The other quantities are unchecked. No measured shift was compared for Li. Measured with Sr alone, in other stacks: the most negative of five caps of unknown dose (Kirsch et al., Applied Physics Letters, 2008), whose shifts were 0.25 to 0.6 V in size (Sivasubramani et al., VLSI Symposium 2007).", "limits": "There is no silicon channel, gate metal or fixed charge, and the layer was put at the interface by hand. The potentials have no explicit long-range electrostatics. PET-MAD's energies favour large dipoles more than r²SCAN's do, so it probably exaggerates differences between layers. The slab's free faces can set its gap. The melt's height is fixed by an assumed volume for each oxide, which the added thickness mostly repeats.", "note": "This is one small glass. Its step scatters from glass to glass by 0.6 to 1.2 V, depending on the layer, so only the mean of many is a prediction. A state's shares are as the DFT code divides it among the atoms, and another division would give other shares.", "zero_of_the_shifts": "The blank only adds HfO₂ to HfO₂, which should shift nothing, yet its vacuum step lies 0.26 ± 0.05 V from that of the stack with no layer, for an unknown cause. So the zero of these shifts is unsure by about that much, and those from the blank were mostly more negative than the measured ones.", "threshold_shift_of_all_cells_V": {"mean": -1.219, "standard_error": 0.075, "cells": 128, "mean_from_the_stack_with_no_layer": -0.954}, "r2SCAN": {"vacuum_step_hafnia_less_silica_eV": -1.626, "slab_gap_eV": 3.574, "highest_filled_state_shares": {"O": 0.95, "Si": 0.03, "Hf": 0.01, "Sr": 0.01, "Li": 0.0}, "lowest_empty_state_shares": {"O": 0.39, "Si": 0.0, "Hf": 0.61, "Sr": 0.0, "Li": 0.0}, "threshold_shift_V": -0.373, "largest_force_left_eV_per_angstrom": 0.081, "dopants": {"Li": {"effective_coordination_number": 3.4, "oxygen_bond_angstrom": 1.953, "share_of_its_oxygens_on_Si": 0.43, "share_of_its_oxygens_on_Hf": 1.0}, "Sr": {"effective_coordination_number": 4.82, "oxygen_bond_angstrom": 2.525, "share_of_its_oxygens_on_Si": 0.64, "share_of_its_oxygens_on_Hf": 0.55}}, "Si_O_Si_bridges": 41, "oxygens_on_one_Si": 14, "O_O_bonds": 0}, "HSE06_on_that_structure": {"vacuum_step_hafnia_less_silica_eV": -1.802, "slab_gap_eV": 4.588}, "structure_from_the_learned_potentials": {"cell_angstrom": [10.5, 10.5, 29.0], "elements": "O O O O Si O O Si O O O Si O O Si O O Si O O O O O O O O O O Si O Si O Si O O Si O Si O O O O Si O Si O O Si O O Si Si Si O O Si O O O O O Si Si O Si Si O Si Si Si O O O O O O O O O O O Hf Hf O Hf Hf O O O O O O O O O O O O O Hf O Hf O Hf O O O Hf O O O O Hf O O O O O Hf O Hf O Hf Hf Hf Hf Hf Hf Hf Hf O O O Hf Hf O O Hf O O O Hf O Hf O O O Sr O Sr Li Sr Sr Li O Sr Sr O O", "tags": "101111010100111100110011010010011000100010010101010101110000000101001001112111112221212111222121222222121211122211112212112111112122122222221112111111111111111", "positions_angstrom": [[1.101, 1.617, 10.308], [8.316, 8.392, 5.642], [2.027, 7.756, 13.956], [3.573, 10.126, 10.314], [5.219, 5.51, 11.089], [9.026, 4.976, 12.414], [6.318, 6.711, 5.464], [3.123, 3.347, 14.906], [1.421, 1.264, 5.717], [5.619, 1.457, 10.404], [6.534, 1.057, 6.142], [5.37, 5.598, 6.155], [5.719, 3.995, 11.469], [4.258, 5.148, 9.805], [6.844, 8.102, 11.046], [1.005, 5.379, 11.499], [9.181, 1.003, 5.784], [1.27, 0.757, 9.014], [5.825, 9.288, 10.595], [10.183, 2.54, 12.54], [0.269, 9.429, 5.918], [5.67, 9.144, 5.95], [0.799, 9.907, 13.11], [3.237, 7.586, 9.155], [2.613, 5.385, 7.758], [4.306, 6.194, 12.182], [7.86, 4.992, 8.32], [8.038, 2.604, 7.5], [6.327, 7.83, 14.167], [3.978, 0.631, 5.918], [2.709, 4.539, 6.374], [9.339, 6.241, 10.194], [2.569, 8.814, 10.021], [3.137, 3.019, 6.671], [5.168, 0.045, 8.216], [8.206, 8.943, 8.542], [1.264, 9.618, 9.437], [0.126, 0.5, 6.301], [1.202, 4.577, 5.782], [2.591, 0.856, 8.088], [4.581, 3.42, 15.696], [9.595, 8.329, 7.964], [6.825, 8.054, 6.225], [6.358, 6.606, 10.597], [2.78, 1.459, 6.586], [5.444, 1.74, 12.989], [8.992, 4.563, 5.98], [10.093, 6.046, 11.657], [10.44, 6.802, 5.99], [2.672, 2.103, 13.964], [10.389, 5.257, 6.463], [1.122, 8.351, 12.765], [3.793, 6.082, 8.599], [7.729, 2.467, 11.9], [9.296, 3.64, 10.157], [6.083, 2.414, 11.695], [3.939, 5.173, 5.486], [8.042, 10.459, 7.977], [7.034, 8.044, 7.854], [0.086, 0.824, 7.913], [4.993, 6.322, 7.556], [9.786, 8.22, 6.348], [7.77, 4.099, 6.97], [8.155, 8.755, 10.172], [9.235, 4.966, 9.189], [5.089, 0.015, 9.836], [6.305, 4.276, 6.312], [5.329, 0.082, 6.593], [9.088, 3.454, 11.801], [7.97, 1.132, 6.865], [10.423, 5.112, 8.097], [2.167, 8.314, 11.492], [6.807, 7.199, 18.786], [10.277, 3.532, 19.797], [5.752, 7.038, 23.482], [9.846, 7.014, 19.923], [4.918, 3.457, 19.712], [4.772, 1.609, 17.683], [3.231, 6.868, 16.096], [2.45, 4.94, 18.622], [8.514, 1.787, 21.72], [1.794, 8.784, 23.109], [4.38, 0.035, 22.009], [2.428, 10.35, 16.228], [9.628, 3.537, 22.009], [6.001, 5.397, 19.417], [5.792, 5.281, 21.526], [4.827, 8.513, 13.989], [6.867, 10.166, 18.683], [7.65, 2.025, 18.563], [8.194, 7.033, 23.535], [2.942, 0.034, 23.533], [3.265, 5.285, 21.721], [2.964, 4.693, 14.029], [0.501, 7.036, 23.481], [1.573, 7.355, 18.689], [5.752, 3.534, 23.484], [0.544, 8.783, 21.524], [2.942, 3.534, 23.536], [1.794, 5.284, 23.108], [8.193, 0.034, 23.533], [7.046, 8.783, 23.11], [5.788, 6.285, 14.52], [1.794, 1.782, 23.109], [10.056, 5.214, 17.648], [0.542, 5.285, 21.522], [10.136, 1.822, 17.704], [0.253, 8.776, 19.333], [4.494, 6.95, 19.907], [3.265, 1.786, 21.72], [8.516, 8.784, 21.72], [8.514, 5.285, 21.719], [5.682, 8.721, 19.374], [7.665, 4.09, 16.306], [1.678, 10.232, 19.146], [2.473, 2.07, 18.684], [8.193, 3.536, 23.536], [5.792, 1.776, 21.527], [3.751, 6.582, 14.084], [0.542, 1.776, 21.525], [3.64, 3.464, 17.694], [4.589, 0.068, 19.909], [7.045, 1.783, 23.111], [3.385, 6.766, 18.008], [3.246, 0.136, 17.948], [0.581, 5.451, 19.286], [0.675, 1.662, 19.411], [8.771, 3.626, 17.816], [4.379, 3.536, 22.013], [5.891, 1.612, 19.364], [2.942, 7.034, 23.534], [5.793, 8.782, 21.526], [9.743, 0.12, 19.864], [9.63, 0.035, 22.007], [7.045, 5.284, 23.111], [3.265, 8.784, 21.719], [0.502, 3.536, 23.478], [4.38, 7.036, 22.01], [5.752, 0.036, 23.482], [0.501, 0.035, 23.481], [7.325, 8.304, 15.292], [8.61, 0.303, 17.743], [4.173, 8.761, 18.019], [9.63, 7.035, 22.007], [7.066, 8.078, 12.64], [4.883, 5.238, 17.724], [8.473, 0.824, 15.916], [2.03, 3.409, 11.828], [2.186, 3.248, 16.257], [3.637, 10.462, 13.242], [2.244, 8.513, 15.691], [0.61, 1.269, 15.223], [9.826, 0.356, 11.496], [5.875, 4.976, 15.934], [7.705, 4.6, 19.145], [6.703, 2.187, 15.086], [8.381, 7.017, 16.919], [9.638, 9.03, 17.708], [10.25, 7.529, 12.381]]}, "structure_after_r2SCAN": {"cell_angstrom": [10.5, 10.5, 29.0], "elements": "O O O O Si O O Si O O O Si O O Si O O Si O O O O O O O O O O Si O Si O Si O O Si O Si O O O O Si O Si O O Si O O Si Si Si O O Si O O O O O Si Si O Si Si O Si Si Si O O O O O O O O O O O Hf Hf O Hf Hf O O O O O O O O O O O O O Hf O Hf O Hf O O O Hf O O O O Hf O O O O O Hf O Hf O Hf Hf Hf Hf Hf Hf Hf Hf O O O Hf Hf O O Hf O O O Hf O Hf O O O Sr O Sr Li Sr Sr Li O Sr Sr O O", "tags": "101111010100111100110011010010011000100010010101010101110000000101001001112111112221212111222121222222121211122211112212112111112122122222221112111111111111111", "positions_angstrom": [[1.083, 1.604, 10.308], [8.316, 8.392, 5.642], [2.013, 7.713, 13.87], [3.578, 10.107, 10.319], [5.271, 5.45, 11.004], [9.034, 4.969, 12.403], [6.318, 6.711, 5.464], [3.202, 3.29, 14.645], [1.421, 1.264, 5.717], [5.65, 1.41, 10.383], [6.534, 1.057, 6.142], [5.37, 5.598, 6.155], [5.717, 3.938, 11.467], [4.308, 5.075, 9.727], [6.862, 8.053, 10.988], [1.002, 5.417, 11.456], [9.181, 1.003, 5.784], [1.27, 0.757, 9.014], [5.812, 9.204, 10.518], [10.211, 2.54, 12.531], [0.269, 9.429, 5.918], [5.67, 9.144, 5.95], [0.79, 9.893, 13.023], [3.259, 7.575, 9.15], [2.613, 5.385, 7.758], [4.31, 6.218, 11.994], [7.86, 4.992, 8.32], [8.038, 2.604, 7.5], [6.329, 7.799, 14.07], [3.978, 0.631, 5.918], [2.709, 4.539, 6.374], [9.316, 6.248, 10.185], [2.569, 8.805, 9.995], [3.137, 3.019, 6.671], [5.168, 0.045, 8.216], [8.206, 8.943, 8.542], [1.282, 9.613, 9.401], [0.126, 0.5, 6.301], [1.202, 4.577, 5.782], [2.591, 0.856, 8.088], [4.677, 3.314, 15.392], [9.595, 8.329, 7.964], [6.825, 8.054, 6.225], [6.43, 6.537, 10.539], [2.78, 1.459, 6.586], [5.553, 1.613, 12.957], [8.992, 4.563, 5.98], [10.08, 6.047, 11.636], [10.44, 6.802, 5.99], [2.733, 2.088, 13.668], [10.389, 5.257, 6.463], [1.095, 8.333, 12.706], [3.793, 6.082, 8.599], [7.776, 2.439, 11.812], [9.343, 3.646, 10.151], [6.128, 2.358, 11.675], [3.939, 5.173, 5.486], [8.042, 10.459, 7.977], [7.034, 8.044, 7.854], [0.086, 0.824, 7.913], [4.993, 6.322, 7.556], [9.786, 8.22, 6.348], [7.77, 4.099, 6.97], [8.171, 8.757, 10.165], [9.235, 4.966, 9.189], [5.096, -0.022, 9.825], [6.305, 4.276, 6.312], [5.329, 0.082, 6.593], [9.115, 3.448, 11.791], [7.97, 1.132, 6.865], [10.423, 5.112, 8.097], [2.137, 8.272, 11.439], [7.051, 6.986, 18.419], [10.498, 3.317, 19.44], [6.016, 6.832, 23.116], [10.049, 6.808, 19.563], [5.144, 3.249, 19.358], [5.027, 1.424, 17.297], [3.292, 6.728, 15.877], [2.662, 4.744, 18.343], [8.779, 1.58, 21.354], [2.059, 8.577, 22.743], [4.645, -0.172, 21.643], [2.7, 10.271, 15.849], [9.892, 3.33, 21.643], [6.249, 5.197, 19.053], [6.057, 5.075, 21.16], [4.836, 8.478, 13.894], [7.116, 9.969, 18.341], [7.854, 1.807, 18.137], [8.458, 6.826, 23.169], [3.206, -0.172, 23.167], [3.53, 5.078, 21.355], [3.022, 4.655, 13.812], [0.765, 6.83, 23.115], [1.784, 7.143, 18.402], [6.016, 3.328, 23.118], [0.808, 8.576, 21.158], [3.207, 3.328, 23.17], [2.058, 5.078, 22.742], [8.458, -0.173, 23.167], [7.311, 8.577, 22.744], [5.817, 6.239, 14.324], [2.059, 1.576, 22.743], [10.263, 5.004, 17.287], [0.807, 5.078, 21.156], [10.358, 1.618, 17.349], [0.465, 8.564, 18.976], [4.759, 6.762, 19.564], [3.529, 1.579, 21.354], [8.781, 8.577, 21.354], [8.778, 5.079, 21.353], [5.935, 8.519, 18.999], [7.809, 3.875, 15.99], [1.888, 10.018, 18.727], [2.724, 1.852, 18.368], [8.457, 3.329, 23.17], [6.057, 1.57, 21.161], [3.763, 6.548, 13.892], [0.806, 1.569, 21.159], [3.828, 3.298, 17.394], [4.835, -0.126, 19.541], [7.309, 1.576, 22.745], [3.593, 6.575, 17.745], [3.49, -0.047, 17.595], [0.777, 5.243, 18.932], [0.906, 1.45, 19.046], [8.98, 3.421, 17.45], [4.644, 3.329, 21.647], [6.126, 1.415, 19.004], [3.207, 6.827, 23.168], [6.057, 8.576, 21.16], [9.976, -0.086, 19.498], [9.895, -0.171, 21.641], [7.31, 5.078, 22.745], [3.529, 8.578, 21.353], [0.766, 3.33, 23.112], [4.644, 6.83, 21.644], [6.017, -0.171, 23.116], [0.766, -0.172, 23.115], [7.301, 8.274, 15.22], [8.851, 0.073, 17.38], [4.396, 8.569, 17.682], [9.895, 6.828, 21.641], [7.089, 8.068, 12.574], [5.082, 5.062, 17.397], [8.693, 0.606, 15.564], [2.064, 3.44, 11.643], [2.303, 3.151, 16.012], [3.615, 10.394, 13.161], [2.334, 8.405, 15.562], [0.688, 1.238, 14.906], [9.756, 0.367, 11.471], [6.028, 4.798, 15.556], [7.937, 4.358, 18.82], [6.671, 1.827, 15.111], [8.614, 6.81, 16.498], [9.888, 8.805, 17.324], [10.206, 7.516, 12.384]]}, "run_times": ["melt and quench of 2 cells with the learned potential PET-MAD, 64 runs (159 atoms): 2,457 to 6,247 s each on 4 vCPUs (AMD EPYC, Intel Xeon).", "r²SCAN relaxation, 128 runs (159 atoms): 148 to 805 s each on 16 vCPUs (AMD EPYC, Intel Xeon).", "HSE06 single point, 4 runs (159 atoms): 485 to 818 s each on 16 vCPUs (AMD EPYC, Intel Xeon)."]}